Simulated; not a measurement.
{"formula": "La3BiN", "space_group": "P6_3/mmc", "property": "magnetic moments under pressure", "method": {"name": "r²SCAN+rVV10, from cells of slightly less and more volume with the shape and atoms relaxed, at 0 K", "program": "dft", "known_error": "In our tests of r²SCAN on three strongly magnetic metals, the net moment's fall with pressure was within 12% of the measured one in two of them, but three times too small in YFe₂, and in 29 crystals whose d ln m/d ln V was 1 or more, another meta-GGA found no magnetic order in half, and typically differed by a factor of two in the rest."}, "notes": ["The values leave out spin–orbit coupling."], "caution": "The crystal's structure or ground state is in some doubt; see the notes after the results.", "values": {"log_moment_slope_with_log_volume": 2.51, "hydrostatic_bulk_modulus_GPa": 58.4}, "structure": {"cell": {"a": 7.139, "c": 6.001}, "sites": [["La", "6h", 0.8363, 0.6726, 0.25], ["Bi", "2c", "1/3", "2/3", 0.25], ["N", "2a", 0, 0, 0]], "relaxed_in": "r²SCAN+rVV10", "starting_structure": "a calculated one from the Open Quantum Materials Database"}, "ground_state": {"method": "r²SCAN+rVV10", "program": "dft", "energy_above_hull_meV_per_atom": 19, "magnetic_order": "ferromagnetic", "kind_of_order_is_decided_in_this_method": false}, "notes_on_the_results": {"notes": ["With 2% less and more volume (steps of 0.02 in ln V), and the shape and atoms relaxed, in the same magnetic order, the pressure changes by +1.21 and −1.13 GPa, which is a bulk modulus of 58.4 GPa. Each 1% of volume changes a by 0.31% and c by 0.37%.", "The integral of the spin density's size, which is 0.13 μB per atom, changes by −5.88% when squeezed and by +4.17% when stretched, so d ln m/d ln V is 2.51. The net moment changes by −0.034 and +0.025 μB per formula unit.", "The remaining notes are on the crystal's structure and ground state.", "The magnetic order is undecided, since a rougher run with opposed spins, which are slight within the atomic spheres, ended near or below parallel spins and wasn't followed up. DFT often gives a metal weak moments that the real one lacks, so this one's may not be real."]}, "run_times": {"this_property": ["r²SCAN+rVV10 relaxation in a fixed cell, 7 runs (10 atoms, 392 k-points, spin-polarised): from 13 s (1 step) to 32 s (3 steps) on 16 vCPUs, summing to 2.5 min."]}}